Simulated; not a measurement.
{"formula": "Na2PbTeSe", "space_group": "Cmcm", "property": "Bader charges", "method": {"name": "r²SCAN+rVV10, with Bader's analysis of the density", "program": "our DFT code", "known_error": "In our tests on over 100 crystals, our DFT code's and VASP's mean charges of an element differed by 0.01 e in the median, and by about 0.3 e at most, in perchlorates, where our DFT code's match a calculation with all the electrons."}, "notes": ["A Bader charge is not an oxidation state: in a salt it's usually smaller, and in an alloy it also counts how the atoms share the space.", "Our own script averages the atoms' charges, and gives any maximum of the density on a bond between two like atoms of a non-metal or metalloid to those atoms.", "The values leave out spin–orbit coupling.", "The remaining notes are on the crystal's structure and ground state.", "Without spin–orbit coupling, the gap in r²SCAN+rVV10 of a compound of Pb, Bi or Po can be far wider than the real one, as it is in PbTe and Bi₂Te₃.", "With spin–orbit coupling a gap in r²SCAN+rVV10 is usually too narrow, so it needn't be nearer the real one than the gap without."], "values": {"mean_charges_e": {"Na": 0.83, "Pb": 0.84, "Te": -1.35, "Se": -1.15}, "mean_basin_volumes_Å3": {"Na": 10.9, "Pb": 31.5, "Te": 61.9, "Se": 41.6}}, "structure": {"cell": {"a": 4.58, "b": 16.683, "c": 8.4}, "sites": [["Na", "8f", 0, 0.1678, 0.0144], ["Pb", "4c", 0, 0.5174, 0.25], ["Te", "4c", 0, 0.7014, 0.25], ["Se", "4a", 0, 0, 0]], "relaxed_in": "r²SCAN+rVV10", "starting_structure": "a calculated one from the Alexandria database"}, "ground_state": {"method": "r²SCAN+rVV10", "program": "our DFT code", "energy_above_hull_meV_per_atom": 78, "magnetic_order": "none"}, "notes_on_the_results": {"notes": ["The basins leave out 2% of the cell, where the density is under 0.001 electrons per bohr³."]}, "run_times": {"this_property": ["Our DFT code, r²SCAN+rVV10 single point with Bader charges (10 atoms, 144 k-points): 41 s on 4 vCPUs (Intel Xeon)."]}}